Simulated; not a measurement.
{"formula": "MnFeAl2", "space_group": "I4/mmm", "property": "surface energy and work function", "of": {"face": "(0 0 1)", "termination": "half a plane of Al, with MnFe at 1.84 Å beneath it as cut"}, "method": {"name": "r²SCAN on a slab", "program": "dft", "known_error": "In our r²SCAN tests on four faces of Fe and Ni, work functions were 0.25 to 1.0 eV too low, and Fe's mean surface energy matched measurement; other magnets' are untested."}, "notes": ["The slab was started in the crystal's magnetic order, and no other was tried at the face.", "The surface stress is rough: in our test on one face of a metal, it went from 0.8 to 1.9 N/m with the mesh and the thickness.", "The moments are sizes, for each element's outermost atoms, however deep those lie. Each is within a sphere whose radius is about 0.4 of its atom's shortest bond, so a change in that bond at the face changes the value by that alone.", "The cut leaves half of one plane on each side, and a face that ends in a whole plane can have very different values.", "The cut breaks 27.6 Fe–Al (2.65 Å), 27.6 Mn–Al (2.65 Å) and 13.8 Al–Al (2.69 Å) bonds per nm², for the two new faces together.", "The slab is bare and stoichiometric. A learned potential (PET-OMat) chose its cut and starting positions, from which r²SCAN relaxed it. A reconstruction may have been missed, and no other thickness was tried.", "The remaining notes are on the crystal's structure and ground state.", "r²SCAN can give a metal moments that are too large, or that the real one lacks, and can choose the wrong order."], "values": {"surface_energy_J_per_m2": 2.34, "work_function_eV": 4.29, "tensile_surface_stress_averaged_over_directions_N_per_m": 1.0, "outer_atoms_move_out_from_slab_middle_A": {"Al": -0.16}, "moment_within_spheres_of_topmost_atoms_μB": {"Fe": 2.51, "Mn": 3.52}, "their_moment_within_spheres_in_the_crystal_μB": {"Fe": 2.45, "Mn": 3.24}}, "structure": {"cell": {"a": 3.808, "c": 7.377}, "sites": [["Mn", "2a", 0, 0, 0], ["Fe", "2b", 0, 0, 0.5], ["Al", "4d", 0, 0.5, 0.25]], "relaxed_in": "r²SCAN", "starting_structure": "a calculated one from the Alexandria database", "slab": {"atoms": 32, "thickness_A": 14.8, "surface_cell": {"a": 5.39, "b": 5.39, "gamma": 90.0}}}, "ground_state": {"method": "r²SCAN", "program": "dft", "energy_above_hull_meV_per_atom": 0, "magnetic_order": "antiferromagnetic"}, "notes_on_the_results": {"notes": ["Another cut of this face gives 2.2 J/m², as the mean of its two sides."]}, "run_times": {"this_property": ["The learned potential PET-OMat, first guess at the structure, which DFT may not use (8 atoms): 13 s on 4 vCPUs (AMD EPYC).", "The learned potential PET-OMat, screening and relaxations of candidate slabs, 3 runs (at most 96 atoms): from 35 s (1 face) to 1.9 min (13 faces) on 16 vCPUs, summing to 3.1 min.", "r²SCAN relaxation in a fixed cell, 5 runs (spin-polarised, cell with vacuum): from 28 s (16 atoms, 100 k-points, 5 steps) to 2.4 min (32 atoms, 49 k-points, 8 steps) on 16 vCPUs, summing to 6.5 min.", "r²SCAN single point, 9 runs (spin-polarised): from 9 s (8 atoms, 2,025 k-points) to 1.9 min (32 atoms, 105 k-points, cell with vacuum) on 16 vCPUs, summing to 7.3 min.", "Together these used 4.5 vCPU-hours.", "These runs were for 5 cuts of its faces together."]}}